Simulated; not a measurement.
{"material": "amorphous Si₇₃C₂₇ at 2.223 g/cm³", "nominal_atomic_percent": {"C": 27.0, "Si": 73.0}, "how_its_cells_were_made": "Learned potentials (NEPs) cooled 6 melts of about 100 atoms (starting temperature 3100 to 3400 K) at 6.7 to 430 K/ps, at the stated density. Of several coolings of each, the amorphous one of lowest energy was annealed by the learned potential PET-MAD. The amorphous ones were 6 from the NEP fitted to PBEsol. VASP, in r²SCAN+rVV10 without spin, then relaxed each glass's atoms at 0 K. Springs hindered gas molecules from forming while it was hot. The density is an input. So fast a quench leaves far more dangling bonds than a real film has, and the composition may really crystallise or unmix.", "cells": 6, "density": {"method": "It's an input.", "g_per_cm3": 2.22}, "pressure": {"method": "The static pressure at that density, in r²SCAN+rVV10 by our DFT code.", "known_error": "It was within 1.5 GPa of VASP's in 19 films. It depends on the quench, and isn't a prediction of a deposited film's stress.", "gpa": -6.5}, "thermal_conductivity": {"method": "Calculated by the harmonic theory of Allen and Feldman, in r²SCAN+rVV10 without spin, by our plane-wave PAW DFT code. That relaxed each cell's atoms again at its volume, to 0.003 eV/Å, and found its force constants by perturbation theory, at 500 eV and the k-point (¼, ¼, ¼). They were interpolated to 4×4×4 wavevectors. The long-ranged forces of the Born charges are left out in every cell, where the filled and empty levels at that k-point, which may be a defect's, lie within 0.5 eV, and the levels there are smeared by 0.05 eV. A mode's diffusivity sums its couplings to the others by the heat flux, and we gave that sum's delta function a Gaussian's standard deviation of 1.2 to 1.3 meV, which is four spacings of the lower half of the modes. The modes have Bose–Einstein statistics, and the structure is frozen at every temperature. Anharmonicity, the long free paths of sound waves, any electrons' heat and a film's interfaces are left out.", "known_error": "It failed its check, and can read far too low. For 17 films of silicon nitride, silicon and carbon at room temperature, it gave a median 0.7 of the measured value, and 0.4 to 1.0 for eight in ten. It told them apart no better than one constant does. Hydrogenated silicon came out at a third of the measured value, and a bulk diamond-like carbon at under a tenth. Three carbon films read 0.8 to 1.5 at room temperature, and 0.4 to 0.9 at 100 K.", "numerical_tests": "In tests on ten networks' cells, more k-points moved the value at 300 K by 1% or less, and the Born charges' forces by up to 3%. Twice the atoms raised silicon's by 11%. VASP's force constants, with our own sum, agreed within about 1% in one cell.", "cautions": ["Some of these results are doubtful; see the notes after them."], "at_300_k_w_per_m_k": 0.697, "its_standard_error_over_the_cells": 0.007, "by_cell_at_300_k_w_per_m_k": {"1": 0.715, "2": 0.696, "3": 0.703, "4": 0.701, "5": 0.663, "6": 0.703}, "thermal_diffusivity_at_300_k_mm2_per_s": 0.415, "by_temperature_w_per_m_k": {"100 K": 0.368, "150 K": 0.517, "200 K": 0.607, "250 K": 0.662, "300 K": 0.697, "400 K": 0.737, "500 K": 0.757, "600 K": 0.769}, "notes_on_the_results": {"cautions": ["In every cell, halving or doubling the Gaussian changes the value at 100 K by 13 to 17%."]}}, "minimum_thermal_conductivity": {"method": "Cahill and Pohl's formula, for comparison, with the speeds of sound from Voigt's averages of VASP's r²SCAN+rVV10 elastic constants. For those a learned potential proposed how the ions follow a strain.", "known_error": "For 17 films, the value at 300 K was a median 0.75 of the measured one, and 0.55 to 1.5 for eight in ten. It told them apart no better than one constant does.", "longitudinal_and_transverse_speeds_km_per_s": [7.7, 4.91], "at_300_k_w_per_m_k": 1.2, "at_high_temperature_w_per_m_k": 1.4}, "thermodynamics": {"method": "Our harmonic sums over the same r²SCAN+rVV10 modes of our DFT code, at constant volume.", "known_error": "They weren't checked against measurements. They leave out anharmonicity, expansion, the glass transition and the configurational entropy.", "heat_capacity_j_per_g_k": {"100 K": 0.25, "150 K": 0.429, "200 K": 0.571, "250 K": 0.677, "300 K": 0.756, "400 K": 0.859, "500 K": 0.918, "600 K": 0.954}, "vibrational_entropy_at_300_k_j_per_k_and_mole_of_atoms": 16.0, "zero_point_energy_mev_per_atom": 76.3}, "vibrations": {"method": "Our sums over the same harmonic r²SCAN+rVV10 modes and Allen–Feldman diffusivities of our DFT code, with the cells pooled. A participation ratio is 1 where all atoms share a mode's energy equally.", "known_error": "They weren't checked against measurements. In four cells of various glasses, VASP's wavenumbers agreed within about 5 cm⁻¹ (root mean square). So small a cell describes the lowest band poorly, and overstates a localised mode's participation ratio.", "columns": ["per cent of the modes", "their mean diffusivity in mm²/s", "per cent of the conductivity at 300 K", "their mean participation ratio at Γ"], "by_wavenumber_per_cm": {"0 to 50": [0.3, 4.432, 4.0, null], "50 to 100": [2.0, 1.717, 11.2, 0.15], "100 to 150": [6.0, 0.734, 14.2, 0.33], "150 to 200": [9.5, 0.562, 16.8, 0.4], "200 to 250": [9.3, 0.519, 14.7, 0.44], "250 to 300": [8.9, 0.482, 12.5, 0.45], "300 to 350": [9.4, 0.413, 10.7, 0.44], "350 to 400": [9.3, 0.311, 7.5, 0.41], "400 to 450": [9.0, 0.205, 4.4, 0.34], "450 to 500": [7.3, 0.136, 2.2, 0.28], "500 to 550": [4.5, 0.065, 0.6, 0.17], "550 to 600": [2.6, 0.032, 0.2, 0.08], "600 to 650": [3.9, 0.037, 0.2, 0.08], "650 to 700": [4.5, 0.038, 0.3, 0.09], "700 to 750": [4.9, 0.041, 0.3, 0.09], "750 to 800": [3.7, 0.036, 0.2, 0.08], "800 to 850": [2.8, 0.032, 0.1, 0.06], "850 to 900": [1.4, 0.013, 0.0, 0.03], "900 to 950": [0.5, 0.009, 0.0, 0.03], "950 to 1000": [0.3, 0.001, 0.0, 0.02], "1300 to 1350": [0.1, 0.0, 0.0, 0.02]}}, "notes_on_the_results": {"remarks": ["The cells that count have small voids, as 3% of their volume lies over 2.5 Å from any atom."]}, "run_times": ["r²SCAN+rVV10 relaxation, perturbation theory and Allen–Feldman sums in our DFT code, 6 runs (100 atoms): 621 to 704 s each on 16 vCPUs (AMD EPYC)."]}